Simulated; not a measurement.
{"formula": "Cu2CdSnSe2S2", "space_group": "Fmm2", "property": "surface energy and band edges", "of": {"face": "(0 0 1)", "terminations": ["half a plane of Cu, with 2 S at 1.09 Å beneath it as cut", "half a plane of Cu, with 2 Se at 1.37 Å beneath it as cut"]}, "method": {"name": "r²SCAN on a slab", "program": "dft"}, "notes": ["The cut leaves half of one plane on each side, and a face that ends in a whole plane can have very different values.", "The cut breaks 6.1 Cu–S (2.30 Å) and 6.1 Cu–Se (2.44 Å) bonds per nm², for the two new faces together.", "The slab's two sides differ, so its energy and stress are their means, and any pair of numbers is in the order of the terminations.", "The slab is bare and stoichiometric. A learned potential (PET-OMat) chose its cut.", "The values leave out spin–orbit coupling.", "The remaining notes are on the crystal's structure and ground state.", "r²SCAN puts Cu's and Ag's filled d levels too high, so such a compound's gap is typically 0.6 to 1.1 eV too narrow, and can close."], "caution": "Some of these results are doubtful; see the notes after them.", "structure": {"cell": {"a": 8.08, "b": 8.071, "c": 11.194}, "sites": [["Cu", "8b", 0.25, 0.25, 0], ["Cd", "4a", 0, 0, 0.2282], ["Sn", "4a", 0, 0, 0.7345], ["Se", "8d", 0.2464, 0, 0.8776], ["S", "8c", 0, 0.2393, 0.5976]], "relaxed_in": "r²SCAN", "starting_structure": "a calculated one from the Open Quantum Materials Database", "slab": {"atoms": 32, "thickness_A": 22.4, "surface_cell": {"a": 5.71, "b": 5.71, "gamma": 89.9}}}, "values": {"mean_surface_energy_J_per_m2": null, "ionisation_energy_eV": null, "electron_affinity_eV": null}, "ground_state": {"method": "r²SCAN", "program": "dft", "energy_above_hull_meV_per_atom": 20, "magnetic_order": "none"}, "notes_on_the_results": {"notes": ["As cut, the slab seems to have an electric field inside, from a polar cut or from charge that passes between its sides, and it wasn't relaxed. Another termination of this face needn't have one. Such a field tilts a slab's levels, and makes its energy depend on its thickness. So its figures are unreliable, and none is given as a value."], "on_the_method": {"known_error": "None applies, since it gives no value."}}, "run_times": {"this_property": ["The learned potential PET-OMat, first guess at the structure, which DFT may not use (8 atoms): 6 s on 4 vCPUs (Intel Xeon).", "The learned potential PET-OMat, screening and relaxations of candidate slabs, 4 runs (at most 128 atoms): from 45 s (1 face) to 4.3 min (13 faces) on 16 vCPUs, summing to 7.2 min.", "r²SCAN single point, 16 runs: from 26 s (32 atoms, 25 k-points, cell with vacuum) to 1.9 min (48 atoms, 56 k-points, cell with vacuum) on 16 vCPUs (AMD EPYC), summing to 16 min.", "r²SCAN single point, 6 runs: from 15 s (8 atoms, 225 k-points) to 34 s (24 atoms, 9 k-points, cell with vacuum) on 4 vCPUs (AMD EPYC), summing to 2.4 min.", "r²SCAN relaxation in a fixed cell, 6 runs (cell with vacuum): from 24 s (24 atoms, 16 k-points, 5 steps) to 1.8 min (40 atoms, 36 k-points, 6 steps) on 16 vCPUs (AMD EPYC), summing to 5.6 min.", "HSE06 single point with band energies, 2 runs (8 atoms, 75 k-points): 18 s (bands at 2 k-points) and 26 s (bands at 4 k-points) on 16 vCPUs (AMD EPYC).", "HSE06 single point, 3 runs: from 18 s (8 atoms, 75 k-points) to 86 s (24 atoms, 9 k-points, cell with vacuum) on 16 vCPUs (AMD EPYC), summing to 3.1 min.", "r²SCAN single point with band energies, 2 runs (8 atoms, bands at 1 k-point): 9 s (75 k-points) and 11 s (5×5×5 k-mesh) on 4 vCPUs (AMD EPYC).", "Together these used 8.9 vCPU-hours.", "These runs were for 4 cuts of its faces together."]}}